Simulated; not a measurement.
{"formula": "C8H5FO4", "space_group": "P2_1/m", "property": "band gap under pressure", "method": {"name": "r²SCAN+rVV10, from cells of slightly less and more volume with the shape and atoms relaxed, at 0 K", "program": "dft", "known_error": "In our tests of r²SCAN on nine mostly stiff crystals without moments, the gap's dE/d ln V was on average 1.0 eV from the measured one and its dE/dP 7 meV per GPa, though a soft crystal's error per GPa can be many times that."}, "notes": ["Its molecules, chains or layers are only weakly bound to one another, so the modulus, and any slope per GPa, is rough.", "The remaining notes are on the crystal's structure and ground state.", "In a crystal of molecules, the gap in r²SCAN+rVV10 was typically 35 to 45% narrower than by G₀W₀ in our tests."], "caution": "Some of these results are doubtful; see the notes after them.", "structure": {"cell": {"a": 3.581, "b": 16.053, "c": 6.178, "beta": 93.38}, "sites": [["C", "2e", 0.0542, 0.25, 0.0582], ["C", "2e", 0.3472, 0.25, 0.657], ["C", "4f", 0.1253, 0.1742, 0.9624], ["C", "4f", 0.2729, 0.175, 0.7581], ["C", "4f", 0.3609, 0.0971, 0.644], ["H", "2e", 0.4663, 0.25, 0.5008], ["H", "4f", 0.0674, 0.1165, 0.0449], ["H", "4f", 0.358, 0.5212, 0.6564], ["O", "4f", 0.2709, 0.0283, 0.7427], ["O", "4f", 0.4887, 0.5988, 0.5305], ["F", "2e", 0.9049, 0.25, 0.2521]], "relaxed_in": "r²SCAN+rVV10", "starting_structure": "a measured one from the Crystallography Open Database"}, "values": {"gap_slope_with_pressure_meV_per_GPa": -177, "gap_slope_with_log_volume_eV": 2.11, "least_direct_gap_slope_with_log_volume_eV": 2.16, "hydrostatic_bulk_modulus_GPa": 11.9}, "ground_state": {"method": "r²SCAN+rVV10", "program": "dft", "energy_above_hull_meV_per_atom": 186, "band_gap_eV": 3.29, "magnetic_order": "none"}, "notes_on_the_results": {"notes": ["With 2% less and more volume (steps of 0.02 in ln V), and the shape and atoms relaxed, the pressure changes by +0.26 and −0.22 GPa, which is a bulk modulus of 11.9 GPa. Each 1% of volume changes a by 0.42%, b by 0.23% and c by 0.34%, and the angles too.", "The r²SCAN+rVV10 gap changes by −44 meV when squeezed and by +41 meV when stretched, so dE/d ln V is 2.11 eV and dE/dP is −177.2 meV per GPa.", "The least direct gap changes by −44 meV when squeezed and by +42 meV when stretched, so its dE/d ln V is 2.16 eV and its dE/dP is −181.4 meV per GPa.", "Its elastic constants didn't settle whether the structure is mechanically stable, and these results are for it with its symmetry kept.", "The remaining notes are on the crystal's structure and ground state.", "Its volume ends 8% smaller than in the measured structure from which it began. The calculation leaves out thermal and zero-point expansion."]}, "run_times": {"this_property": ["r²SCAN+rVV10 relaxation in a fixed cell, 9 runs (36 atoms, 108 k-points): from 16 s (5 steps) to 42 s (6 steps) on 16 vCPUs, summing to 4.2 min.", "r²SCAN+rVV10 single point with band energies, 3 runs (36 atoms, 30 k-points): from 7 s to 14 s (both of those: bands at 42 k-points) on 16 vCPUs, summing to 31 s.", "Together these used 75 vCPU-minutes."]}}